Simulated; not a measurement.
{"title": "First ligand exchange, on hydroxylated α-Al₂O₃(0001), with 15.3 bridging OH per nm²: AlMe₂Cl monomer binds at O–H and loses Me as CH₄", "sort": "first ligand exchange", "process": "Steps of this sort occur in a precursor's half-cycle of atomic layer deposition. These molecules and this surface are one of many combinations that were calculated for comparison, and need not be a working process.", "equation": "O–H* + AlMe₂Cl → O–AlMeCl* + CH₄", "notation": "A star marks what is bound to the surface. Me is methyl. AlMe₂Cl arrives as a monomer. Such compounds can form dimers or chains, and the energies leave out what it takes to part those.", "surface": "hydroxylated α-Al₂O₃(0001), with 15.3 bridging OH per nm²", "molecules": ["AlMe₂Cl, chlorodimethylaluminium (DMAC)", "CH₄, methane"], "series": [{"series": "on several surfaces: AlMe₂Cl monomer binds at X–H and loses Me as CH₄", "what_changes": "the surface", "here": "hydroxylated α-Al₂O₃(0001), with 15.3 bridging OH per nm²"}, {"series": "on hydroxylated α-Al₂O₃(0001), with 15.3 bridging OH per nm²: AlClL₂ binds at O–H and loses L as HL", "what_changes": "the ligand L", "here": "Me (monomer)"}, {"series": "on hydroxylated α-Al₂O₃(0001), with 15.3 bridging OH per nm²: a precursor of Al binds at O–H and loses Me as CH₄", "what_changes": "the rest of the precursor", "here": "AlMe₂Cl monomer"}, {"series": "on hydroxylated α-Al₂O₃(0001), with 15.3 bridging OH per nm²: AlMe₂Cl monomer binds at O–H and loses L as HL", "what_changes": "which ligand L reacts", "here": "Me"}, {"series": "on hydroxylated α-Al₂O₃(0001), with 15.3 bridging OH per nm²: AlMe₂Cl monomer loses one Me after another, the first as it arrives from the gas", "what_changes": "the number of ligands already lost", "here": 0}], "method": {"slab": "The slab was cut from the bulk crystal, with 4 Al–O₃–Al layers, of which the lowest is held. Each outer Al was replaced by three H. Its back is bare and relaxed. The cell has r²SCAN+rVV10's own lattice constants. For this record DFT relaxed all but the 35 held atoms of the slab's 154 (Al₄₉H₂₁O₈₄), in a periodic cell of 12.58 by 12.58 Å at 120° (1.37 nm²) that is 22.5 Å high.", "dft": "Plane-wave PAW DFT in our DFT code, with a cutoff of 540 eV (around which the plane waves fade out), the Γ point alone, Gaussian smearing of 0.01 eV and a dipole correction. Each gas is one molecule in a box, at the same cutoff. Structures were converged on r²SCAN+rVV10's own forces, to 0.03 eV/Å unless a doubt says otherwise, by our optimiser, in which a learned potential only chooses the next point. Each energy is then a single point with a search for lower electronic states, magnetic ones included. The values in HSE06-D3(BJ), rev-vdW-DF2, RPBE and ωB97M-V are such single points on r²SCAN+rVV10's structures, and not those methods' own minima or saddles. RPBE has no dispersion term, so can put a state that dispersion binds, as it does a large adsorbed molecule, far too high.", "search": "Paths were searched with the potential PET-MAD (PET-MAD-S 1.6, learned from r²SCAN without spin), with D3(BJ) added. From 28 choices of reacting atoms it relaxed 200 poses with the bonds half made, tried to climb from 32 of them to saddles, and drove the bonds from 20 other starts, and found 49 paths, repeats included. The choices were of these sorts: at an OH bonded to two Al, with that group's own hydrogen; at an OH bonded to two Al, with the proton of a neighbour, an OH bonded to two Al; at an OH bonded to two Al, with that group's own hydrogen, from a start that also touches an OH bonded to two Al. A second learned potential made 175 further searches for saddles and relaxed 200 poses of the adsorbed gas. 8 of the lowest paths were then tried in DFT. The record gives one that runs downhill from the gas if there is one, and otherwise the lowest, preferring those without side reactions. Each saddle has a negative curvature in DFT, and was followed down on both sides. A lower path, or another reaction altogether, may exist. Any barrier between the gas and the path's start wasn't searched for in DFT.", "zero_point_terms": "They are harmonic, from the vibrations of 18 atoms at and around the reacting bonds, with all the others held. Each is for r²SCAN+rVV10's own states, and needn't suit a method whose value is between others.", "warnings": "The optimiser's points go through the program's interface for dynamics, which can warn of a trajectory's energy whenever the search jumps to an unrelated structure. A real change of electronic state at a given structure shows against its single point, and is then listed as a doubt."}, "known_errors": ["This sort of step missed our check against measurements. Against 4 measured apparent activation energies, of silanes with silica's OH and of water with Al–CH₃, with zero-point terms added, r²SCAN+rVV10 was off by 0.27 eV on average (31% of their mean size), and too low in 2. On the same structures the error was 0.26 eV (30%) in HSE06-D3(BJ), 0.28 eV (33%) in rev-vdW-DF2, 0.48 eV (56%) in RPBE. Of 5 differences over 0.3 eV between those cases, r²SCAN+rVV10 had the right sign in 3, and was off by 0.45 eV (55%) on average. One reference was measured in supercritical CO₂, and one is our slope through two measured rates. No barrier of a metal precursor, or on a nitride, was checked. As a rough test of energies, one molecule's ligand exchanges in r²SCAN+rVV10 released this share of a whole cycle's measured heat, which includes the film's condensation: 72% for Al₂O₃.", "In 97 random steps of this kind, searched with one potential, a second search with twice the tries found a path more than 0.1 eV lower, or one with no barrier, in 16, where barriers averaged 0.9 eV. Three slower ones hadn't ended, and neither search can find a mechanism that wasn't among its routes.", "On our structures, mostly of non-metals, VASP's single points repeated 133 of r²SCAN+rVV10's barriers to 0.008 eV on average (1% of their mean size), and 159 reaction energies to 0.012 eV (1%). A finer k-mesh moved such values by under 0.01 eV on average (under 1%), and by 0.17 eV at most.", "Energies are electronic ones, extrapolated to no smearing, with no zero-point, thermal or entropy terms and no spin–orbit coupling. They hold for this slab and coverage, and the slab's size wasn't varied for this case."], "reacting_bonds": {"site_and_mechanism": "at an OH bonded to two Al, with the proton of a neighbour, an OH bonded to two Al", "bonds_to_form": ["H144–C156", "Al155–O128"], "bonds_to_break": ["O124–H144", "Al155–C156"], "pairs_that_the_search_drew_together": ["H151–O124"], "bonds_free_to_break_or_stay": ["O128–H151"]}, "outcome": "Two saddles were found on the path.", "values": [{"quantity": "barrier", "definition": "The energy of saddle 2 less that of the path's start. It's the path's largest rise from a minimum to a later saddle.", "eV": {"r²SCAN+rVV10": 0.63, "HSE06-D3(BJ)": 0.67, "rev-vdW-DF2": 0.59, "RPBE": 0.71, "ωB97M-V": 0.78}, "agreement": "The slab's 4 methods with dispersion span 0.19 eV, or 30% of r²SCAN+rVV10's value.", "zero_point_term_to_add_eV": {"r²SCAN+rVV10": -0.11}}, {"quantity": "saddle's energy from the gas", "definition": "The energy of saddle 2 less that of the reactants apart. It's negative where the saddle lies below the gas's level.", "eV": {"r²SCAN+rVV10": -1.39, "HSE06-D3(BJ)": -1.45, "rev-vdW-DF2": -1.2, "RPBE": 0.05, "ωB97M-V": -1.23}, "agreement": "The slab's 4 methods with dispersion agree on the sign, and span 0.25 eV, or 18% of r²SCAN+rVV10's value. RPBE, without dispersion, has the opposite sign to r²SCAN+rVV10.", "zero_point_term_to_add_eV": {"r²SCAN+rVV10": -0.04}}, {"quantity": "reverse barrier", "definition": "The energy of saddle 2 less that of the path's end. It's the largest such rise on the way back from the path's end.", "eV": {"r²SCAN+rVV10": 1.46, "HSE06-D3(BJ)": 1.5, "rev-vdW-DF2": 1.41, "RPBE": 1.65, "ωB97M-V": 1.6}, "agreement": "The slab's 4 methods with dispersion span 0.19 eV, or 13% of r²SCAN+rVV10's value.", "zero_point_term_to_add_eV": {"r²SCAN+rVV10": -0.11}}, {"quantity": "adsorption energy", "definition": "The energy of the path's start less that of the reactants apart. It's negative where the gas binds, before it reacts. Only places near the reacting sites were searched.", "eV": {"r²SCAN+rVV10": -2.02, "HSE06-D3(BJ)": -2.13, "rev-vdW-DF2": -1.79, "RPBE": -0.66, "ωB97M-V": -2.0}, "agreement": "The slab's 4 methods with dispersion agree on the sign, and span 0.34 eV, or 17% of r²SCAN+rVV10's value. RPBE, without dispersion, has the same sign as r²SCAN+rVV10.", "zero_point_term_to_add_eV": {"r²SCAN+rVV10": 0.07}}, {"quantity": "reaction energy", "definition": "The energy of the products apart less that of the reactants apart. It's negative where the step releases energy. The surface after was relaxed from this path's end, and may not be in its lowest form.", "eV": {"r²SCAN+rVV10": -2.63, "HSE06-D3(BJ)": -2.73, "rev-vdW-DF2": -2.42, "RPBE": -1.7, "ωB97M-V": -2.6}, "agreement": "The slab's 4 methods with dispersion agree on the sign, and span 0.31 eV, or 12% of r²SCAN+rVV10's value. RPBE, without dispersion, has the same sign as r²SCAN+rVV10.", "zero_point_term_to_add_eV": {"r²SCAN+rVV10": 0.02}}, {"quantity": "reaction energy to the lowest product found", "definition": "The same equation's energy, to the lowest product of a separate search over sites and conformers, which a learned potential proposed and DFT relaxed. No path to that product was calculated. This case's series take this value. Its route or site, before it relaxed: at an OH bonded to two Al, with that group's own hydrogen. In it O128 is bonded to Al155, Al109 and Al100; Al155 is bonded to O128, O116, C156, O124 and Cl164.", "eV": {"r²SCAN+rVV10": -3.07, "HSE06-D3(BJ)": -3.14, "rev-vdW-DF2": -2.84, "RPBE": -2.02, "ωB97M-V": -3.06}, "agreement": "The slab's 4 methods with dispersion agree on the sign, and span 0.30 eV, or 10% of r²SCAN+rVV10's value. RPBE, without dispersion, has the same sign as r²SCAN+rVV10."}, {"quantity": "reaction energy before anything leaves", "definition": "The energy of the path's end less that of the reactants apart.", "eV": {"r²SCAN+rVV10": -2.85, "HSE06-D3(BJ)": -2.96, "rev-vdW-DF2": -2.61, "RPBE": -1.61, "ωB97M-V": -2.83}, "agreement": "The slab's 4 methods with dispersion agree on the sign, and span 0.35 eV, or 12% of r²SCAN+rVV10's value. RPBE, without dispersion, has the same sign as r²SCAN+rVV10.", "zero_point_term_to_add_eV": {"r²SCAN+rVV10": 0.07}}, {"quantity": "desorption energy of what leaves", "definition": "The energy of the products apart less that of the path's end. It includes the surface's relaxation afterwards, and no barrier to it was searched for.", "eV": {"r²SCAN+rVV10": 0.22, "HSE06-D3(BJ)": 0.23, "rev-vdW-DF2": 0.19, "RPBE": -0.09, "ωB97M-V": 0.23}, "agreement": "The slab's 4 methods with dispersion agree on the sign, and span 0.04 eV, or 18% of r²SCAN+rVV10's value. RPBE, without dispersion, has the opposite sign to r²SCAN+rVV10.", "zero_point_term_to_add_eV": {"r²SCAN+rVV10": -0.05}}], "rate_constants": {"about": "log₁₀ of rates in s⁻¹ over one saddle at one site, by harmonic transition-state theory. Each takes its method's energies, and r²SCAN+rVV10's quantum vibrations of the atoms that the zero-point terms cover, with those under 50 cm⁻¹ raised to that. The spread is that of the methods with dispersion. It isn't the whole error, since tunnelling, other paths, anharmonic motion and the other atoms' entropy are left out. None is given where a barrier is too low for the theory, or from a molecule that the method binds by under 3kT. They haven't been checked against measurements, and aren't rates of growth or etching.", "tables": [{"of": "From the path's start over saddle 2. The molecule can desorb instead, so this doesn't rank gases by how readily they react.", "rates": [{"celsius": 100, "log10_per_second": {"r²SCAN+rVV10": 5.5, "HSE06-D3(BJ)": 4.9, "rev-vdW-DF2": 6.0, "RPBE": 4.4, "ωB97M-V": 3.5}, "spread_in_decades": 2.5}, {"celsius": 200, "log10_per_second": {"r²SCAN+rVV10": 7.0, "HSE06-D3(BJ)": 6.5, "rev-vdW-DF2": 7.4, "RPBE": 6.1, "ωB97M-V": 5.4}, "spread_in_decades": 2.0}, {"celsius": 300, "log10_per_second": {"r²SCAN+rVV10": 8.0, "HSE06-D3(BJ)": 7.6, "rev-vdW-DF2": 8.3, "RPBE": 7.3, "ωB97M-V": 6.7}, "spread_in_decades": 1.6}, {"celsius": 400, "log10_per_second": {"r²SCAN+rVV10": 8.7, "HSE06-D3(BJ)": 8.3, "rev-vdW-DF2": 8.9, "RPBE": 8.1, "ωB97M-V": 7.5}, "spread_in_decades": 1.4}]}, {"of": "Backwards from the path's end over saddle 2. The molecule can desorb instead, so this doesn't rank gases by how readily they react.", "rates": [{"celsius": 100, "log10_per_second": {"r²SCAN+rVV10": -6.6, "HSE06-D3(BJ)": -7.2, "rev-vdW-DF2": -6.0, "RPBE": null, "ωB97M-V": -8.5}, "spread_in_decades": 2.5}, {"celsius": 200, "log10_per_second": {"r²SCAN+rVV10": -2.8, "HSE06-D3(BJ)": -3.3, "rev-vdW-DF2": -2.3, "RPBE": null, "ωB97M-V": -4.3}, "spread_in_decades": 2.0}, {"celsius": 300, "log10_per_second": {"r²SCAN+rVV10": -0.4, "HSE06-D3(BJ)": -0.7, "rev-vdW-DF2": null, "RPBE": null, "ωB97M-V": -1.6}}, {"celsius": 400, "log10_per_second": {"r²SCAN+rVV10": null, "HSE06-D3(BJ)": 1.1, "rev-vdW-DF2": null, "RPBE": null, "ωB97M-V": 0.3}}]}]}, "states": {"about": "All of these are r²SCAN+rVV10's, unless a key names another method. An atom's number is its place in the cell, and a bonded neighbour is any atom within about 1.3 times the sum of the covalent radii, which at a saddle can be a mere contact. Energies count from the surface before the step, with any arriving gas far away. An imaginary wavenumber is from DFT's curvature along a direction that the optimiser's model gave, so its size is a lower limit. Stiff vibrations are the harmonic ones above 1300 cm⁻¹, of the atoms around the reacting bonds alone. A slab's gap and edges are those of the whole thin slab at its k-points, surface states and underside included, so they aren't the material's own. Where a molecule has no bound empty level, its LUMO is a state of its box. The dipole is the whole cell's, and is positive where its positive end is on top.", "in_order": [{"state": "the surface before the step", "is": "a minimum", "lengths_Å": {"O124–H144": 0.96, "H151–O124": 2.08, "O128–H151": 0.97}, "stiff_vibrations_per_cm": [3615, 3895], "bonded_neighbours_Å": {"O124": "H144 0.96, Al110 1.82, Al103 1.93", "O128": "H151 0.97, Al109 1.82, Al100 1.93", "H144": "O124 0.96", "H151": "O128 0.97"}, "bader_charges_e": {"O124": -1.44, "O128": -1.5, "H144": 0.57, "H151": 0.62}, "gap_eV": {"r²SCAN+rVV10": 5.0, "HSE06-D3(BJ)": 5.69}, "band_edges_from_the_vacuum_eV": {"r²SCAN+rVV10": {"highest_filled": -5.57, "lowest_empty": -0.57}, "HSE06-D3(BJ)": {"highest_filled": -6.32, "lowest_empty": -0.63}}, "dipole_e_Å": 0.84}, {"state": "the arriving gas", "is": "a molecule of AlC₂H₆Cl", "lengths_Å": {"Al155–C156": 1.94}, "bonded_neighbours_Å": {"Al155": "C160 1.94, C156 1.94, Cl164 2.11", "C156": "H159 1.09, H158 1.09, H157 1.09, Al155 1.94"}, "bader_charges_e": {"Al155": 2.36, "C156": -0.77}, "homo_lumo_gap_eV": {"r²SCAN+rVV10": 5.82, "HSE06-D3(BJ)": 6.49}}, {"state": "the path's start", "is": "a minimum", "energy_eV": -2.02, "lengths_Å": {"H144–C156": 2.22, "Al155–O128": 1.9, "O124–H144": 0.96, "Al155–C156": 1.97, "H151–O124": 2.07, "O128–H151": 0.99}, "bonded_neighbours_Å": {"O124": "H144 0.96, Al110 1.79, Al103 1.89", "O128": "H151 0.99, Al155 1.90, Al109 1.91, Al100 2.14", "H144": "O124 0.96", "H151": "O128 0.99", "Al155": "O128 1.90, C156 1.97, C160 1.98, Cl164 2.23", "C156": "H158 1.10, H157 1.10, H159 1.10, Al155 1.97"}, "bader_charges_e": {"O124": -1.47, "O128": -1.55, "H144": 0.6, "H151": 0.64, "Al155": 2.44, "C156": -0.71, "sum over the atoms from the gas": 0.05}, "gap_eV": {"r²SCAN+rVV10": 5.15, "HSE06-D3(BJ)": 5.76}, "dipole_e_Å": -0.01}, {"state": "saddle 1", "is": "a saddle", "energy_eV": -1.47, "lengths_Å": {"H144–C156": 2.07, "Al155–O128": 1.85, "O124–H144": 0.97, "Al155–C156": 1.99, "H151–O124": 1.16, "O128–H151": 1.38}, "angles_deg": {"O124–H144–C156": 139, "Al155–C156–H144": 92, "C156–Al155–O128": 113, "H151–O128–Al155": 97}, "imaginary_wavenumber_per_cm": 643, "bonded_neighbours_Å": {"O124": "H144 0.97, H151 1.16, Al110 1.89, Al103 2.12", "O128": "Al155 1.85, Al109 1.87, Al100 1.99", "H144": "O124 0.97", "H151": "O124 1.16", "Al155": "O128 1.85, C156 1.99, C160 1.99, Cl164 2.25", "C156": "H158 1.10, H157 1.10, H159 1.10, Al155 1.99"}, "bader_charges_e": {"O124": -1.39, "O128": -1.64, "H144": 0.62, "H151": 0.64, "Al155": 2.45, "C156": -0.7}, "gap_eV": {"r²SCAN+rVV10": 4.91, "HSE06-D3(BJ)": 5.52}, "dipole_e_Å": -0.09}, {"state": "intermediate 1", "is": "a minimum", "energy_eV": -1.53, "lengths_Å": {"H144–C156": 1.99, "Al155–O128": 1.79, "O124–H144": 0.98, "Al155–C156": 2.0, "H151–O124": 1.0, "O128–H151": 2.05}}, {"state": "saddle 2", "is": "a saddle", "energy_eV": -1.39, "lengths_Å": {"H144–C156": 1.44, "Al155–O128": 1.76, "O124–H144": 1.17, "Al155–C156": 2.12, "H151–O124": 0.99, "O128–H151": 2.19}, "angles_deg": {"O124–H144–C156": 172, "Al155–C156–H144": 74, "C156–Al155–O128": 125, "H151–O128–Al155": 87}, "imaginary_wavenumber_per_cm": 691, "bonded_neighbours_Å": {"O124": "H151 0.99, H144 1.17, Al110 1.88, Al103 2.02", "O128": "Al155 1.76, Al109 1.80, Al100 1.90", "H144": "O124 1.17", "H151": "O124 0.99", "Al155": "O128 1.76, C160 1.98, C156 2.12, Cl164 2.25", "C156": "H159 1.09, H157 1.09, H158 1.10, Al155 2.12"}, "bader_charges_e": {"O124": -1.41, "O128": -1.71, "H144": 0.52, "H151": 0.65, "Al155": 2.47, "C156": -0.69}, "gap_eV": {"r²SCAN+rVV10": 5.27, "HSE06-D3(BJ)": 5.92}, "dipole_e_Å": 0.09}, {"state": "the path's end", "is": "a minimum", "energy_eV": -2.85, "lengths_Å": {"H144–C156": 1.09, "Al155–O128": 1.74, "O124–H144": 3.97, "Al155–C156": 4.09, "H151–O124": 0.97, "O128–H151": 2.34}, "bonded_neighbours_Å": {"O124": "H151 0.97, Al110 1.79, Al103 1.88", "O128": "Al155 1.74, Al109 1.80, Al100 1.89", "H144": "C156 1.09", "H151": "O124 0.97", "Al155": "O128 1.74, O114 1.88, C160 1.98, Cl164 2.17", "C156": "H157 1.09, H158 1.09, H144 1.09, H159 1.09"}, "bader_charges_e": {"O124": -1.51, "O128": -1.71, "H144": 0.03, "H151": 0.62, "Al155": 2.5, "C156": -0.02}, "gap_eV": {"r²SCAN+rVV10": 5.36, "HSE06-D3(BJ)": 6.08}, "dipole_e_Å": 0.18, "other_bonds_since_the_reactants": "O114–Al155 formed"}, {"state": "the surface after the step", "is": "a minimum", "lengths_Å": {"Al155–O128": 1.74, "H151–O124": 0.97, "O128–H151": 2.34}, "stiff_vibrations_per_cm": [1457, 1470, 2991, 3056, 3076, 3558], "bonded_neighbours_Å": {"O124": "H151 0.97, Al110 1.79, Al103 1.88", "O128": "Al155 1.74, Al109 1.80, Al100 1.88", "H151": "O124 0.97", "Al155": "O128 1.74, O114 1.88, C160 1.98, Cl164 2.17"}, "bader_charges_e": {"O124": -1.51, "O128": -1.71, "H151": 0.62, "Al155": 2.5}, "gap_eV": {"r²SCAN+rVV10": 5.34, "HSE06-D3(BJ)": 6.07}, "band_edges_from_the_vacuum_eV": {"r²SCAN+rVV10": {"highest_filled": -6.5, "lowest_empty": -1.15}, "HSE06-D3(BJ)": {"highest_filled": -7.23, "lowest_empty": -1.16}}, "dipole_e_Å": 0.13, "other_bonds_since_the_reactants": "O114–Al155 formed"}, {"state": "the leaving gas", "is": "a molecule of CH₄", "lengths_Å": {"H144–C156": 1.09}, "bonded_neighbours_Å": {"H144": "C156 1.09", "C156": "H157 1.09, H159 1.09, H158 1.09, H144 1.09"}, "bader_charges_e": {"H144": -0.01, "C156": 0.02}, "homo_lumo_gap_eV": {"r²SCAN+rVV10": 9.74, "HSE06-D3(BJ)": 10.18}}]}, "structures": {"about": "Positions in Å of the reacting groups and the atoms that hold them, with the vacuum along +z. The slab is periodic in its plane, so two bonded atoms may be printed a cell apart. The minima and saddles are r²SCAN+rVV10's.", "the path's start": "Al100 1.75 5.22 11.37; Al103 5.41 8.31 11.39; Al109 3.59 3.10 11.71; Al110 2.73 7.79 11.72; O114 1.68 6.64 12.65; O124 4.27 7.32 12.52; O128 3.27 4.66 12.76; H144 4.41 7.40 13.46; H151 4.04 5.26 12.60; Al155 3.01 4.81 14.64; C156 3.99 6.35 15.37; H157 5.03 6.45 15.04; H158 4.03 6.23 16.45; H159 3.47 7.31 15.19; C160 1.20 4.58 15.38; H161 1.38 4.66 16.46; H162 0.74 3.59 15.24; H163 0.44 5.34 15.15; Cl164 4.09 3.00 15.38", "saddle 1": "Al100 1.76 5.21 11.42; Al103 5.44 8.29 11.32; Al109 3.59 3.20 11.75; Al110 2.68 7.80 11.68; O114 1.62 6.69 12.64; O124 4.20 7.09 12.54; O128 3.23 4.78 12.69; H144 4.34 7.28 13.48; H151 3.94 5.96 12.55; Al155 3.01 4.88 14.52; C156 3.97 6.42 15.33; H157 5.03 6.53 15.08; H158 3.96 6.25 16.42; H159 3.47 7.39 15.19; C160 1.22 4.66 15.36; H161 1.46 4.77 16.43; H162 0.76 3.67 15.27; H163 0.46 5.42 15.15; Cl164 4.10 3.09 15.34", "saddle 2": "Al100 1.78 5.17 11.44; Al103 5.45 8.33 11.34; Al109 3.56 3.17 11.76; Al110 2.71 7.78 11.67; O114 1.67 6.67 12.69; O124 4.27 7.23 12.56; O128 3.14 4.67 12.67; H144 4.02 7.06 13.69; H151 4.57 6.30 12.37; Al155 3.05 5.19 14.35; C156 3.74 7.05 15.10; H157 4.79 7.34 15.27; H158 3.47 6.56 16.04; H159 3.12 7.94 15.04; C160 1.42 4.80 15.41; H161 1.68 4.93 16.46; H162 1.09 3.75 15.33; H163 0.55 5.44 15.22; Cl164 4.66 3.98 15.34", "the path's end": "Al100 1.79 5.11 11.32; Al103 5.42 8.32 11.38; Al109 3.57 3.17 11.77; Al110 2.77 7.80 11.71; O114 1.76 6.74 12.92; O124 4.30 7.36 12.55; O128 3.08 4.68 12.62; H144 1.55 8.90 14.98; H151 4.61 6.44 12.57; Al155 2.65 5.55 14.06; C156 0.78 8.77 15.74; H157 1.25 8.68 16.71; H158 0.21 7.87 15.54; H159 0.11 9.64 15.75; C160 1.26 4.95 15.34; H161 1.49 5.40 16.31; H162 1.28 3.87 15.52; H163 0.22 5.22 15.12; Cl164 4.39 5.88 15.31"}, "run_times": ["search for the step's paths with the learned potential PET-MAD and D3(BJ) (164 atoms): 3,822 s on 16 vCPUs (Intel Xeon).", "first guesses at the step's saddles with the learned potential PET-MAD and D3(BJ) (164 atoms): 379 s on 16 vCPUs (Intel Xeon).", "searches for saddles and their ends with a learned potential, and not DFT, 3 runs (164 atoms): 28 to 248 s each on one shared H100.", "turning groups about their bonds, with no energies: 2 s on 4 vCPUs (Intel Xeon).", "relaxations with a learned potential, and not DFT, 2 runs (159 to 164 atoms): 26 to 38 s each on one shared H100.", "checks of the proposed structures with the learned potential PET-MAD and D3(BJ), 2 runs (164 atoms): 57 to 353 s each on 8 vCPUs (AMD EPYC).", "r²SCAN+rVV10 relaxation in our DFT code, with the learned potential PET-MAD choosing the steps, 10 runs (154 to 164 atoms): 34 to 81 s each on 16 vCPUs (AMD EPYC, Intel Xeon).", "r²SCAN+rVV10 single point in our DFT code, with a search for lower electronic states, 15 runs (154 to 164 atoms): 43 to 100 s each on 16 vCPUs (AMD EPYC, Intel Xeon).", "r²SCAN+rVV10 relaxation of a molecule in our DFT code, with the learned potential PET-MAD choosing the steps, 3 runs (5 to 10 atoms): 15 to 30 s each on 8 vCPUs (AMD EPYC).", "r²SCAN+rVV10 single point of a molecule in our DFT code, with a search for lower electronic states, 3 runs (5 to 10 atoms): 17 to 30 s each on 8 vCPUs (AMD EPYC, Intel Xeon).", "r²SCAN+rVV10 search for saddles and their ends in our DFT code, with the learned potential PET-MAD choosing the steps, 3 runs (164 atoms): 357 to 986 s each on 16 vCPUs (AMD EPYC).", "search for the lowest product with the learned potential PET-MAD and D3(BJ) (164 atoms): 298 s on 16 vCPUs (Intel Xeon).", "rev-vdW-DF2 single point in our DFT code, with a search for lower electronic states, 2 runs (154 to 159 atoms): 28 to 39 s each on 16 vCPUs (AMD EPYC).", "RPBE single point in our DFT code, with a search for lower electronic states, 2 runs (154 to 159 atoms): 21 to 25 s each on 16 vCPUs (AMD EPYC).", "HSE06-D3(BJ) single point in our DFT code, with a search for lower electronic states, 2 runs (154 to 159 atoms): 13 to 16 s each on one H200.", "ωB97M-V single point in our DFT code, with a search for lower electronic states, 2 runs (154 to 159 atoms): 19 to 22 s each on one H200.", "rev-vdW-DF2 single point of a molecule in our DFT code, with a search for lower electronic states, 2 runs (5 to 10 atoms): 11 to 33 s each on 8 vCPUs (AMD EPYC).", "RPBE single point of a molecule in our DFT code, with a search for lower electronic states, 2 runs (5 to 10 atoms): 7 to 11 s each on 8 vCPUs (AMD EPYC).", "HSE06-D3(BJ) single point of a molecule in our DFT code, with a search for lower electronic states, 2 runs (5 to 10 atoms): 12 to 23 s each on 8 vCPUs (AMD EPYC).", "ωB97M-V single point of a molecule in our DFT code, with a search for lower electronic states, 2 runs (5 to 10 atoms): 30 to 60 s each on 8 vCPUs (AMD EPYC).", "rev-vdW-DF2 single points on 5 structures in our DFT code, with a search for lower electronic states (164 atoms): 258 s on 16 vCPUs (AMD EPYC).", "RPBE single points on 5 structures in our DFT code, with a search for lower electronic states (164 atoms): 179 s on 16 vCPUs (AMD EPYC).", "HSE06-D3(BJ) single points on 5 structures in our DFT code, with a search for lower electronic states (164 atoms): 79 s on one H200.", "ωB97M-V single points on 5 structures in our DFT code, with a search for lower electronic states (164 atoms): 114 s on one H200.", "r²SCAN+rVV10 force constants by finite differences in our DFT code, 6 runs (154 to 164 atoms): 270 to 978 s each on 16 vCPUs (AMD EPYC).", "r²SCAN+rVV10 force constants by finite differences in our DFT code, 2 runs (5 to 10 atoms): 54 to 181 s each on 8 vCPUs (AMD EPYC)."]}